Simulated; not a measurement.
{"formula": "Sr2AgO2Cl", "space_group": "R-3m", "property": "spin–orbit splittings at the band edges", "method": {"name": "r²SCAN with spin–orbit coupling", "program": "dft", "known_error": "In our tests on 11 semiconductors with no atom heavier than tellurium, r²SCAN's split-off energies were typically 5% under the measured ones (in Carrier and Wei, arXiv:cond-mat/0403409), while its gaps are usually too narrow, and its spin splittings have had only one test against measurement (Sakano et al., arXiv:1205.3005)."}, "notes": ["The bands, and so the gap, were made self-consistent with spin–orbit coupling, with no atom moved.", "The crystal has an inversion, which with time reversal keeps every level twofold, so no band's spins are split.", "Coordinates of k are in the reciprocal axes of the conventional cell.", "The remaining notes are on the crystal's structure and ground state.", "r²SCAN puts Cu's and Ag's filled d levels too high, so such a compound's gap is typically 0.8 to 1.5 eV too narrow, and can close."], "values": {"r²SCAN_gap_without_the_coupling_eV": 3.28, "r²SCAN_gap_with_the_coupling_eV": 3.24, "valence_top_at": "zone-boundary point k = (0.5, 0, 0.5)", "conduction_bottom_at": "Γ", "valence_spin_splitting_meV": 0, "valence_spin_splitting_coefficient_α_eV_Å": 0, "conduction_spin_splitting_meV": 0, "conduction_spin_splitting_coefficient_α_eV_Å": 0}, "structure": {"cell": {"a": 3.98, "c": 29.077}, "sites": [["Ag", "3a", 0, 0, 0], ["Sr", "6c", 0, 0, 0.2401], ["O", "6c", 0, 0, 0.07], ["Cl", "3b", 0, 0, 0.5]], "relaxed_in": "r²SCAN", "starting_structure": "a calculated one, made by putting other elements into a structure from the Materials Project or the Crystallography Open Database and relaxing it with the learned potential PET-OMat"}, "ground_state": {"method": "r²SCAN", "program": "dft", "energy_above_hull_meV_per_atom": 0, "magnetic_order": "none"}, "notes_on_the_results": {"notes": ["Without the coupling, neither edge is a threefold level that lies clear of the other bands, so no split-off energy is given."]}, "run_times": {"this_property": ["r²SCAN+SOC single point with band energies (6 atoms, 100 k-points, with a search for the band edges over many further k-points): 6 s on 16 vCPUs (Intel Xeon)."]}}